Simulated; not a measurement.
{"formula": "Hf2ZrRu", "space_group": "P4/mmm", "property": "Bader charges", "method": {"name": "r²SCAN, with Bader's analysis of an all-electron density by linearised augmented plane waves (LAPW), on the structure that was relaxed by PAW", "program": "The DFT code, after a first analysis in the DFT code", "known_error": "LAPW is used since a first analysis by PAW showed a very flat density between the atoms. There a small change of the density can create, remove or multiply the electrons outside the atoms, and the DFT code warns that even a small error or strain can change an atom's charge by over 1 e. We give no figure for LAPW's own error, and these values are for one functional, one volume and one k-mesh, and for its default basis. A larger basis can still change or remove a faint maximum."}, "notes": ["A Bader charge is not an oxidation state: in a salt it's usually smaller, and in an alloy it also counts how the atoms share the space.", "Our own script averages the atoms' charges, and gives any maximum of the density on a bond between two like atoms of a non-metal or metalloid to those atoms.", "Electrons between the atoms, as in an electride, count as an atom's unless the density has a maximum there.", "The values leave out spin–orbit coupling."], "values": {"mean_charges_e": {"Hf": 0.8, "Zr": 0.26, "Ru": -1.79}, "mean_basin_volumes_Å3": {"Hf": 17.6, "Zr": 20.5, "Ru": 22.6}, "electrons_outside_the_atoms_per_formula_unit": 0.07}, "structure": {"cell": {"a": 3.249, "c": 7.457}, "sites": [["Hf", "2g", 0, 0, 0.2858], ["Zr", "1c", 0.5, 0.5, 0], ["Ru", "1d", 0.5, 0.5, 0.5]], "relaxed_in": "r²SCAN", "starting_structure": "a calculated one from the Alexandria database"}, "ground_state": {"method": "r²SCAN", "program": "dft", "energy_above_hull_meV_per_atom": 65, "magnetic_order": "none"}, "notes_on_the_results": {"notes": ["The density has maxima away from the nuclei, whose 0.07 electrons per formula unit belong to no atom.", "Those maxima are faint: on the way to a nearby nucleus the density falls by at most 0.025%. The charges of a formula unit's atoms add up to the electrons outside the atoms, and so depend on them too.", "A run by PAW on the same build, with a cutoff of 700 eV, has 0.07 electrons per formula unit outside the atoms, and the same charges within 0.01 e."]}, "run_times": {"this_property": ["r²SCAN single point with Bader charges (4 atoms, 2,700 k-points): 33 s on 4 vCPUs (Intel Xeon).", "r²SCAN all-electron LAPW single point with Bader charges (4 atoms, 2,700 k-points): 2.0 min on 4 vCPUs (Intel Xeon).", "r²SCAN single point with Bader charges (4 atoms, 2,700 k-points, 700 eV cutoff): 56 s on 4 vCPUs (Intel Xeon).", "Together these used 14 vCPU-minutes."]}}